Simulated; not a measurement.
{"formula": "Rb2KAmCl6", "space_group": "R-3m", "property": "orbital make-up of the electronic states", "method": {"name": "r²SCAN+rVV10, with Löwdin's projections of the states", "program": "our DFT code", "known_error": "In our tests on 61 crystals, our DFT code and VASP agreed within 0.05 eV on a centre and 1 point on a share nine times in ten, but another choice of orbitals often changes a share by 10 to 60% of itself, and typically moves a centre by 0.1 eV, or by 0.3 for an early metal's d and 0.7 for a metal's p."}, "notes": ["Our DFT code projects the states on free atoms' orbitals, made orthogonal by Löwdin's method, and our own script averages over energy, so counts and shares are approximate.", "A shell's centre is the mean energy of the middle 80% of its filled states, over all its element's atoms, and its marks are the means around their 10% and 90% points. Its count includes its share of the bonds, so a formally empty shell has one too.", "Energies are from the valence-band top, and states are counted down to −12 eV, or −17 for Rb 4p, K 3p, Am 6d and Cl 3p. A shell may have gaps between its marks, so its centre is a mean and needn't be a level. Weight in a distant band can pull a mark far out, and the centre too.", "In reality the 5f states of Am are much changed by spin–orbit coupling and by correlation, which are left out, so their figures are only a rough guide.", "The shares of the highest filled and the lowest empty state are means over any states that are degenerate with them. Those within 0.3 eV can differ, since a flatter band nearby can outweigh that state.", "The rest of the states lies in shells that aren't named, such as most elements' outer s, or in no orbital, as between the atoms. Most metals' empty p shells aren't projected on, so their neighbours' counts and shares take in part of that weight.", "The d shell of Am is wide enough to take in part of the neighbours' states, so its weight in the filled states can be too high.", "These states are calculated without spin–orbit coupling, which would split Rb 4p.", "The remaining notes are on the crystal's structure and ground state.", "Nearly all the compounds of Am from which the hull is built are copies of like elements' compounds, so a missing competing phase is likelier than usual.", "A partly filled 5f shell has several states in r²SCAN, and a calculation can end in one that is up to 0.1 eV per atom above the lowest, with another gap and another ranking of the magnetic orders. An order of the 5f electrons can distort a crystal far more here than it really does: in our tests it strained a cubic one by 3.5%. In our tests against measurement, r²SCAN bound trivalent americium too weakly, by about 0.8 eV for each Am atom, and tetravalent by 0.4. So it can make americium divalent where it really isn't.", "The ground state's moments on americium are the spins alone, without the orbital moments that spin–orbit coupling brings. In trivalent americium, the usual kind, the orbital moment cancels the spin, so americium may really have no moment.", "r²SCAN puts the filled 5f levels of americium too high and the empty ones too low, so the real gap may be much wider than r²SCAN's, as it was by 1.5 to 2 eV in our tests of three dioxides.", "With spin–orbit coupling a gap in r²SCAN+rVV10 is usually too narrow, so it needn't be nearer the real one than the gap without.", "r²SCAN+rVV10 can choose the wrong magnetic order, or give one to a crystal that really has none."], "caution": "The crystal's structure or ground state is in some doubt; see the notes after the results.", "structure": {"cell": {"a": 7.643, "c": 21.355}, "sites": [["Rb", "6c", 0, 0, 0.2181], ["K", "3a", 0, 0, 0], ["Am", "3b", 0, 0, 0.5], ["Cl", "18h", 0.1638, 0.8362, 0.0971]], "relaxed_in": "r²SCAN+rVV10", "starting_structure": "a guess, made by putting other elements into another crystal's structure, with its cell estimated from like compounds, by learned potentials and a fit to DFT's volumes"}, "values": {"filled_shells": {"Rb 4p": {"electrons_per_atom": 6.0, "centre_eV": -10.52, "lower_mark_eV": -10.6, "upper_mark_eV": -10.5}, "K 3p": {"electrons_per_atom": 6.0, "centre_eV": -12.55, "lower_mark_eV": -12.7, "upper_mark_eV": -12.5}, "Am 6d": {"electrons_per_atom": 1.9, "centre_eV": null, "lower_mark_eV": null, "upper_mark_eV": -2.8}, "Am 5f": {"electrons_per_atom": 6.3, "centre_eV": -0.64, "lower_mark_eV": -2.4, "upper_mark_eV": 0.0}, "Cl 3p": {"electrons_per_atom": 5.6, "centre_eV": -2.61, "lower_mark_eV": -3.4, "upper_mark_eV": -1.9}}, "shares_within_0.3_eV_of_the_valence_band_top_percent": {"Am 5f": 83, "Cl 3p": 15, "the rest": 1}, "shares_within_0.3_eV_of_the_conduction_band_bottom_percent": {"Am 5f": 87, "Cl 3p": 12, "the rest": 2}, "shares_of_the_highest_filled_state_percent": {"Am 5f": 78, "Cl 3p": 20, "the rest": 1}, "shares_of_the_lowest_empty_state_percent": {"Am 5f": 89, "Cl 3p": 9, "the rest": 3}, "other_spins_edge_below_the_valence_band_top_eV": 1.75, "other_spins_edge_above_the_conduction_band_bottom_eV": 2.55, "top_and_bottom_have_opposite_spins": false}, "ground_state": {"method": "r²SCAN+rVV10", "program": "our DFT code", "energy_above_hull_meV_per_atom": 83, "magnetic_order": "ferromagnetic", "kind_of_order_is_decided_in_this_method": false}, "notes_on_the_results": {"notes": ["Part of Am 6d lies far down, among the s bands, which pull its lower mark down to −14.9 eV, and can pull its centre too, which comes out at −5.82 eV, so neither is given as a value.", "The highest energy at which Rb 4p holds most of the states is −10.49 eV, and the next band begins 6.35 eV above that. The highest energy at which K 3p holds most of the states is −12.44 eV, and the next band begins 1.85 eV above that.", "The remaining notes are on the crystal's structure and ground state.", "The crystal's relaxation began in space group Fm-3m with 10 atoms in the primitive cell, and didn't keep that symmetry.", "The magnetic order is undecided, since the lowest states are too close to rank with confidence. The spins lie 7.6 Å or more apart and hardly couple, so they would be paramagnetic at all but the lowest temperatures."]}, "run_times": {"this_property": ["Our DFT code, r²SCAN+rVV10 single point with density of states (10 atoms, 5×5×5 k-mesh, 10×10×10 k-mesh for the density of states, spin-polarised): 74 s on 16 vCPUs (Intel Xeon)."]}}